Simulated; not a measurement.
{"formula": "BaZnPuO5", "space_group": "C2/c", "property": "magnetic ground state among collinear orders", "method": {"name": "r²SCAN", "program": "dft", "known_error": "On compounds of Ce, Yb and the actinides in our tests, it told rightly whether a magnet has a net moment or is an antiferromagnet in 29 of 41, and gave moments to 30 of 43 that have no magnetic order."}, "notes": ["The moments are spins alone, and a site's is that within a sphere whose radius is about 0.4 of its atom's shortest bond.", "A label such as O1 counts that element's sites, in the structure's order.", "The values with spin–orbit coupling rest on a further run, with no atom moved and the spins started along c. All the others leave it out. A small change in an actinide's spin doesn't show that the coupling matters little.", "A partly filled 5f shell has several states in r²SCAN, and a calculation can end in one that is up to 0.1 eV per atom above the lowest, with another gap and another ranking of the magnetic orders.", "The moments on plutonium are the spins alone, without the orbital moment, which opposes the spin and is usually as large or larger. The real moments on plutonium, and their order, may be quite different, or they may vanish.", "r²SCAN puts the filled 5f levels of plutonium too high and the empty ones too low, so the real gap may be much wider than r²SCAN's, as it was by 1.5 to 2 eV in our tests of three dioxides.", "With spin–orbit coupling a gap in r²SCAN is usually too narrow, so it needn't be nearer the real one than the gap without."], "caution": "Some of these results are doubtful; see the notes after them.", "structure": {"cell": {"a": 7.257, "b": 9.767, "c": 8.013, "beta": 114.47}, "sites": [["Ba", "4e", 0, 0.33, 0.25], ["Zn", "4e", 0, 0.6939, 0.25], ["Pu", "4a", 0, 0, 0], ["O", "4e", 0, 0.0629, 0.25], ["O", "8f", 0.0925, 0.1979, 0.5955], ["O", "8f", 0.2093, 0.4414, 0.903]], "relaxed_in": "r²SCAN", "starting_structure": "a calculated one from the Alexandria database"}, "values": {"magnetic_order": "antiferromagnetic", "kind_of_order_is_decided_in_this_method": true, "net_moment_μB_per_formula_unit": 0.0, "site_moments_μB": {"Pu": [2.04, -2.04], "O1": [0.07, -0.07], "O2": [0.07, -0.07], "O3": [0.1, -0.1]}, "with_spin_orbit": {"sizes_of_spin_moments_μB": {"Pu": 1.86}}, "without_it_on_the_same_k_points": {"sizes_of_spin_moments_μB": {"Pu": 2.04}}, "list_of_orders": [{"order": "the ground state's order (spins opposed in none of the Pu–Pu pairs at 4.01 Å and half at 6.08 Å)", "energy_meV_per_magnetic_atom": -1.8}, {"order": "parallel spins", "energy_meV_per_magnetic_atom": 0}, {"order": "spins opposed in none of the Pu–Pu pairs at 4.01 Å and all at 6.08 Å", "energy_meV_per_magnetic_atom": 0.6}, {"order": "spins opposed in half of the Pu–Pu pairs at 4.01 Å and 1/4 at 6.08 Å", "energy_meV_per_magnetic_atom": 8.4}, {"order": "spins opposed in all of the Pu–Pu pairs at 4.01 Å and none at 6.08 Å", "energy_meV_per_magnetic_atom": 17.6}]}, "ground_state": {"method": "r²SCAN", "program": "dft", "energy_above_hull_meV_per_atom": 97}, "notes_on_the_results": {"notes": ["By their coarse meshes of k-points, the list's energies can be several meV off.", "Spins are parallel out to 4.01 Å, and opposed in half of the Pu–Pu pairs at 6.08 Å and in half at 6.40 Å. The spins form alternating (110) layers, 5.5 Å apart. The pairs that O bridges at over 140° are Pu–O–Pu at 4.01 Å (146°), all parallel.", "This is the lowest state found from ten collinear starts. The list's distances and energies, per Pu, are from rougher runs with fewer k-points, on the structure relaxed from parallel spins. With the full k-points, and relaxed only where that promised a gain, this state lies 1.8 meV per Pu below parallel spins. Relaxing this order promised next to no gain, so its structure is the one to which the parallel start relaxed. The list leaves out further states, from +9.3 up.", "The ground state's band edges weren't searched for again with spin–orbit coupling, so its gap with that may be too wide."]}}